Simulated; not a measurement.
{"formula": "C20H22N2O10S2Zn", "space_group": "C2/m", "property": "effective masses", "method": {"name": "r²SCAN+rVV10 without spin–orbit coupling or phonons, as the bare bands' conductivity masses, averaged over each edge's carriers at 300 K", "program": "The DFT code and BoltzTraP2 26.3.1"}, "notes": ["A carrier's mass is the harmonic mean over directions.", "The distance to the next band is the least at one k-point, among the states within 0.1 eV of the edge.", "A density-of-states mass gives the effective density of states at 300 K, and can lie under the conductivity mass where a band isn't parabolic.", "Values are capped at 50 mₑ. A heavier mass is only rough, and the interpolation's noise can make it far too light.", "Coordinates of k are in the reciprocal axes of the conventional cell.", "The remaining notes are on the crystal's structure and ground state.", "The gap in r²SCAN+rVV10 is typically 20 to 30% too narrow, by our tests."], "caution": "Some of these results are doubtful; see the notes after them.", "structure": {"cell": {"a": 14.845, "b": 6.912, "c": 11.263, "beta": 109.03}, "sites": [["N", "4i", -0.0007, 0, 0.1851], ["H", "4i", 0.1476, 0, 0.8677], ["H", "4i", 0.1465, 0, 0.2585], ["H", "4i", 0.1535, 0, 0.6543], ["H", "4i", 0.1535, 0, 0.4778], ["H", "4i", 0.3026, 0, 0.4322], ["H", "4i", 0.3259, 0, 0.6594], ["H", "4i", 0.4871, 0, 0.8135], ["H", "8j", 0.1143, 0.313, 0.9909], ["H", "8j", 0.1666, 0.2093, 0.1161], ["Zn", "2a", 0, 0, 0], ["C", "4i", 0.0001, 0, 0.5656], ["C", "4i", 0.0821, 0, 0.7885], ["C", "4i", 0.0812, 0, 0.2815], ["C", "4i", 0.0846, 0, 0.6668], ["C", "4i", 0.0846, 0, 0.4053], ["C", "4i", 0.3737, 0, 0.4996], ["C", "4i", 0.3866, 0, 0.6258], ["C", "4i", 0.443, 0, 0.3253], ["C", "4i", 0.4528, 0, 0.4555], ["C", "4i", 0.4787, 0, 0.7143], ["O", "4i", 0.3453, 0, 0.0878], ["O", "8j", 0.1035, 0.2263, 0.0533], ["O", "8j", 0.2206, 0.3245, 0.7721], ["S", "4i", 0.3282, 0, 0.2091]], "relaxed_in": "r²SCAN+rVV10", "starting_structure": "a measured one from the Crystallography Open Database"}, "values": {"electron_mass_mₑ": 13, "electron_masses_by_direction_mₑ": {"along b": 7.6, "at 5° from c": 12, "at 5° from the normal to the bc plane": "over 50"}, "electron_density_of_states_mass_mₑ": 10, "effective_density_of_conduction_states_at_300_K_per_cm3": 8.3e+20, "conduction_bottom_at": "zone-boundary point k = (0.5, 0.5, 0)", "distance_to_the_next_conduction_band_eV": 0.19, "hole_mass_mₑ": 6.0, "hole_masses_by_direction_mₑ": {"along b": 2.4, "along a": 12, "normal to the ab plane": "over 50"}, "hole_density_of_states_mass_mₑ": 6.1, "effective_density_of_valence_states_at_300_K_per_cm3": 3.8e+20, "valence_top_at": "Γ", "distance_to_the_next_valence_band_eV": 0.45}, "ground_state": {"method": "r²SCAN+rVV10", "program": "dft", "energy_above_hull_meV_per_atom": 187, "magnetic_order": "none"}, "notes_on_the_results": {"notes": ["Electrons, whose edge lies at the zone-boundary point k = (0.5, 0.5, 0): 7.59 mₑ along b, 11.8 at 5° from c and 66 at 5° from the normal to the bc plane, with a harmonic mean of 13.0. Their density-of-states mass, with all bands and valleys, is 10.3 mₑ. At the edge's own wavevector, the next band lies 0.38 eV higher. Among the states within 0.1 eV of the edge, that vertical distance falls to about 0.19 eV.", "Holes, whose edge lies at Γ: 2.43 mₑ along b, 11.9 along a and 210 normal to the ab plane, with a harmonic mean of 5.99. Their density-of-states mass, with all bands and valleys, is 6.14 mₑ. At the edge's own wavevector, the next band lies 0.55 eV lower. Among the states within 0.1 eV of the edge, that vertical distance falls to about 0.45 eV.", "The remaining notes are on the crystal's structure and ground state.", "Its volume ends 6% smaller and its cell's b ends 7% shorter than in the measured structure from which it began. The calculation leaves out thermal and zero-point expansion."], "on_the_method": {"known_error": "We have no test on bands as narrow as its electrons' and holes', whose masses depend strongly on the functional, and whose real carriers often hop as small polarons."}}, "run_times": {"this_property": ["r²SCAN+rVV10 single point with band energies, 5 runs (57 atoms, 24 k-points): from 10 s (bands at 2 k-points) to 58 s (bands at 320 k-points) on 16 vCPUs (AMD EPYC), summing to 2.6 min.", "BoltzTraP2, band interpolation and Boltzmann transport (57 atoms, 3 bands, 179 irreducible k-points): 2 s on 4 vCPUs (AMD EPYC).", "Together these used 42 vCPU-minutes."]}}